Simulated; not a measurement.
{"formula": "PdH", "space_group": "Fm-3m", "property": "relaxed structure and formation energy", "method": {"name": "r²SCAN", "program": "dft", "known_error": "On compounds other than oxides and halides in our tests, it missed measured formation enthalpies by 0.06 eV per atom and volumes by 1.6% on average. Its competing phases and elements may have used one too. Put on one zero, their energies agreed within 0.13 meV per atom in nine of ten, but about one magnetic run in fifty ended in another state."}, "notes": ["A learned potential took the relaxation's first steps, and DFT finished it. No distortion of lower symmetry was looked for, except any that an order of spins or orbitals brings, so the crystal may be unstable against one.", "The hull is built from a list of measured and predicted phases of these elements, in the same method. Most of those were relaxed by a learned potential and then loosely by DFT, which in a few left the potential's cell as it was.", "In our tests the cohesive energies of 22 transition metals missed by 0.4 eV per atom on average, and a compound carries its elements' errors in proportion.", "The states at the Fermi level are averaged over about 0.1 eV.", "The formation energy leaves out zero-point energy, which matters with so much hydrogen.", "The formation energy is relative to fcc Pd (ferromagnetic in r²SCAN, unlike the real metal; the moments lower that metal by about 10 meV per Pd atom) and H₂ molecules.", "A real form can lie above another if it is made at high pressure or temperature. DFT can also misrank two forms, as r²SCAN puts rutile above anatase, and hcp Co above bcc.", "The competing phase PdH in space group F-43m has its ions in tetrahedra, and isn't the usual form, which is rock salt."], "caution": "Some of these results are doubtful; see the notes after them.", "values": {"formation_energy_eV_per_atom": -0.059, "energy_above_hull_meV_per_atom": 51, "cohesive_energy_eV_per_atom": 3.28, "band_gap_eV": 0.0, "states_at_fermi_level_per_eV_per_atom": 0.22, "unenhanced_sommerfeld_coefficient_mJ_per_K2_per_mol_of_atoms": 0.53, "density_g_per_cm3": 10.34, "volume_Å3_per_atom": 8.62, "magnetic_order": "none", "dimensions_of_bonding": 3, "is_polar": false, "nearest_neighbours_Å": {"Pd–H": 2.05}, "neighbours": {"Pd": "6 H at 2.05 Å and 12 Pd at 2.90 Å [PdH₆ octahedron]", "H": "6 Pd at 2.05 Å"}, "lowest_mixture_of_other_formulas": [{"formula": "Pd3H2", "space_group": "Imm2", "share_of_atoms": 0.833, "formation_energy_eV_per_atom": -0.095, "structure_is_from": "our own calculations"}, {"formula": "H2", "share_of_atoms": 0.167}], "energy_above_that_mixture_meV_per_atom": 20}, "measured": ["Measured at an unlisted temperature: a = 4.085 Å (Schirber and Morosin, Physical Review B 12, 117, 1975; COD 1539199). The relaxed volume is 1.2% larger.", "The measured superconducting critical temperature is 8.8 K (quoted by Villa-Cortés and Baquero, arXiv:1708.09316, 2017).", "Measured: band gap 0 eV (a metal, no gap).", "Measured: cohesive energy 3.29 eV per atom.", "Measured: volume 8.12 Å³/atom (diffraction)."], "structure": {"cell": {"a": 4.101}, "sites": [["Pd", "4a", 0, 0, 0], ["H", "4b", 0.5, 0.5, 0.5]], "relaxed_in": "r²SCAN", "before_relaxation": {"source": "a measured one from the Crystallography Open Database", "space_group": "Fm-3m", "cell": {"a": 4.085}, "sites": [["Pd", "4a", 0, 0, 0], ["H", "4b", 0.5, 0.5, 0.5]]}}, "notes_on_the_results": {"notes": ["Through its 6 H, Pd shares edges with 12 Pd, and corners with 6 Pd (Pd–H–Pd 180°).", "The crystal lies 51 meV per atom above another structure of this formula, one from OQMD in space group F-43m. That structure has a formation energy of −0.110 eV per atom and 9.3 Å³ per atom, and is listed with 2 atoms in its primitive cell. On its own mesh of k-points, that structure's gap is zero in r²SCAN.", "The relaxed crystal is itself among the listed phases, one from the Materials Project, and the Materials Project or the COD lists a sample in its space group.", "No lower state came from starting with parallel spins. The first, coarse run had moments, which died in the relaxation."]}, "run_times": {"relaxation_and_ground_state": ["r²SCAN single point, 4 runs (2 atoms): from 3 s (15×15×15 k-mesh, spin-polarised, light settings) to 7 s (8×8×8 k-mesh, spin-polarised) on 4 vCPUs, summing to 19 s.", "r²SCAN relaxation, 3 runs (2 atoms): from 5 s (23×23×23 k-mesh, 4 steps) to 14 s (17×17×17 k-mesh, spin-polarised, 5 steps) on 4 vCPUs, summing to 28 s.", "r²SCAN single point with band energies (2 atoms, 14×14×14 k-mesh, bands at 376 k-points): 4 s on 4 vCPUs (AMD EPYC).", "Together these used 3.4 vCPU-minutes."]}}